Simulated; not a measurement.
{"material": "amorphous Sb₃₀Se₇₀", "nominal_atomic_percent": {"Sb": 30.0, "Se": 70.0}, "how_its_cells_were_made": "A learned potential (a NEP) cooled 6 melts of about 100 atoms (starting temperature 1200 K) at 0.7 K/ps, under 0.3 GPa, and another, PET-MAD, annealed them. VASP, in r²SCAN+rVV10 without spin, then relaxed each glass's atoms and volume at 0 K. The melts were cooled under a load, which was chosen to bring six trial glasses near their measured densities. So fast a quench leaves more disorder than a real glass has, and the composition may really crystallise or unmix.", "cell": "Number 5 of 6. One cell's values scatter about the glass's.", "atoms_in_the_cell": {"Sb": 30, "Se": 70}, "structure": {"method": "A learned potential's quench, last relaxed in r²SCAN+rVV10 by our DFT code.", "cubic_cell_side_angstrom": 14.465, "positions_angstrom": {"Sb": [[10.98, 5.95, 4.3], [4.01, 2.34, 5.53], [6.21, 3.48, 2.01], [3.38, 13.9, 9.05], [1.06, 7.69, 10.8], [6.22, 11.04, 0.91], [9.18, 3.29, 11.0], [2.73, 3.92, 0.15], [13.35, 8.55, 14.0], [8.94, 9.74, 5.56], [9.55, 14.37, 13.2], [5.86, 7.5, 12.75], [12.96, 13.02, 11.43], [10.24, 2.58, 2.71], [4.08, 8.58, 7.3], [2.4, 13.38, 13.3], [12.05, 12.48, 6.11], [9.53, 5.28, 14.44], [5.16, 3.88, 11.4], [7.41, 11.04, 11.97], [6.96, 14.35, 5.57], [2.42, 8.55, 0.39], [1.04, 5.54, 7.68], [7.53, 7.22, 9.06], [1.05, 0.51, 1.81], [11.47, 13.26, 2.74], [12.32, 6.03, 11.63], [0.47, 1.09, 6.55], [4.42, 8.78, 3.55], [11.31, 8.21, 8.38]], "Se": [[10.69, 7.37, 13.31], [2.33, 0.46, 4.87], [3.58, 12.27, 5.75], [4.92, 2.54, 14.36], [0.5, 5.18, 10.24], [6.45, 7.7, 6.71], [3.82, 5.87, 12.33], [14.37, 7.49, 1.8], [1.81, 11.49, 7.1], [13.7, 11.98, 2.38], [14.24, 12.71, 4.72], [3.43, 6.29, 8.73], [5.98, 6.06, 1.15], [7.31, 13.44, 9.27], [7.69, 13.08, 1.81], [0.56, 0.64, 13.67], [4.39, 9.59, 13.31], [2.2, 2.69, 7.67], [9.73, 7.32, 6.35], [11.87, 0.92, 1.3], [1.76, 2.93, 2.38], [7.19, 4.2, 5.68], [13.0, 8.6, 11.08], [13.48, 6.76, 5.06], [6.22, 12.86, 13.49], [10.89, 3.57, 12.99], [8.36, 12.63, 4.01], [5.22, 10.56, 5.33], [14.13, 2.1, 10.15], [2.74, 2.6, 11.38], [11.64, 0.73, 11.82], [12.18, 2.26, 8.79], [9.15, 9.36, 9.27], [5.29, 12.26, 9.69], [0.29, 6.38, 13.39], [5.18, 4.72, 8.77], [5.52, 1.25, 7.4], [0.93, 10.19, 13.49], [2.69, 10.25, 2.37], [12.47, 11.21, 14.41], [13.26, 11.24, 8.02], [13.44, 2.75, 5.13], [8.33, 2.41, 0.89], [10.38, 11.76, 0.85], [3.91, 0.57, 11.44], [9.29, 1.05, 5.72], [8.02, 9.61, 14.11], [3.79, 5.7, 1.94], [5.51, 0.81, 3.66], [9.19, 1.9, 7.85], [8.36, 4.82, 3.72], [11.37, 10.31, 4.84], [0.25, 14.31, 9.86], [0.79, 8.13, 8.16], [7.71, 12.4, 7.24], [2.28, 11.5, 9.47], [2.94, 7.49, 5.23], [3.36, 13.82, 1.15], [11.53, 11.93, 9.52], [9.73, 12.2, 11.8], [8.7, 4.26, 7.41], [12.65, 3.86, 7.07], [10.38, 7.86, 2.56], [7.73, 1.3, 11.83], [13.95, 8.64, 3.81], [7.8, 5.26, 11.95], [11.6, 4.58, 1.71], [5.7, 8.55, 10.31], [10.95, 5.83, 9.34], [8.31, 8.64, 3.27]]}}, "density": {"method": "The volume that VASP's r²SCAN+rVV10 gave after the learned potential's quench.", "known_error": "It was about 4% under the measured density in 32 chalcogenide glasses and films.", "g_per_cm3": 5.04}, "thermal_conductivity": {"method": "Calculated by the harmonic theory of Allen and Feldman, in r²SCAN+rVV10 without spin, by our plane-wave PAW DFT code. That relaxed the cell's atoms again at its volume, to 0.003 eV/Å, and found its force constants by perturbation theory, at 300 eV and Γ. They were interpolated to 4×4×4 wavevectors. The long-ranged forces of the Born charges are left out in this cell, where the filled and empty levels at that k-point, which may be a defect's, lie within 0.5 eV, and the levels there are smeared by 0.05 eV. A mode's diffusivity sums its couplings to the others by the heat flux, and we gave that sum's delta function a Gaussian's standard deviation of 0.33 meV, which is four spacings of the lower half of the modes. The modes have Bose–Einstein statistics, and the structure is frozen at every temperature. Anharmonicity, the long free paths of sound waves, any electrons' heat and a film's interfaces are left out.", "known_error": "It usually reads low, and it failed its check on changes. For about 35 chalcogenide glasses and films at room temperature, it gave a median of about 0.75 of the measured value, and 0.6 to 1.15 for eight in ten. Most bulk selenides read about 0.7, as did Ge₂Sb₂Te₅, the best-measured film, while one laboratory's films and two Te-rich glasses mostly read high. It followed the changes among bulk Ge–Ga–Se glasses, but among like tellurides it did worse than assuming none. Other temperatures are unchecked, and many such glasses soften or crystallise below 600 K.", "at_300_k_w_per_m_k": 0.16, "along_x_y_and_z_at_300_k_w_per_m_k": [0.166, 0.143, 0.173], "by_temperature_w_per_m_k": {"100 K": 0.146, "150 K": 0.154, "200 K": 0.158, "250 K": 0.159, "300 K": 0.16, "400 K": 0.161, "500 K": 0.162, "600 K": 0.162}}, "run_times": ["r²SCAN+rVV10 relaxation, perturbation theory and Allen–Feldman sums in our DFT code (100 atoms): 1,222 s on 16 vCPUs (AMD EPYC)."]}